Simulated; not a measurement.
{"property": "adsorption energy beyond DFT", "adsorbate": "SiH4", "adsorbate_name": "silane", "adsorbate_formula": "H4Si", "surface": "bare monoclinic ZrO₂(-111)", "series": ["Adsorption of the hydrides of Si, P, S and Cl on bare monoclinic ZrO₂(-111), changing the element", "Adsorption of the chlorosilanes on bare monoclinic ZrO₂(-111), changing the number of Cl", "Adsorption of the methylsilanes on bare monoclinic ZrO₂(-111), changing the number of methyl groups", "Adsorption of the dimethylaminosilanes on bare monoclinic ZrO₂(-111), changing the number of amino groups", "Adsorption of SiHx on bare monoclinic ZrO₂(-111), changing the number of H", "Adsorption of the compounds SiX4 on bare monoclinic ZrO₂(-111), changing the ligands", "Adsorption of the compounds MH4 on bare monoclinic ZrO₂(-111), changing the central atom M", "Adsorption of SiH4 on bare oxides, changing the oxide", "Adsorption of SiH4 on monoclinic ZrO₂(-111), changing how the surface is ended"], "definition": "The energy of the slab with one adsorbate, less those of the relaxed clean slab and the free adsorbate, so that a negative one means binding. It has no zero-point, thermal or spin–orbit term.", "slab": "The slab was cut from the bulk crystal, with 3 trilayers, of which the lowest is held. Its back is bare and relaxed. Its cell has 72 O and 36 Zr, and one adsorbate on one side, which is 0.75 per nm².", "structures": "A value beyond DFT is from single points on r²SCAN+rVV10's lattice and structures, and not at its own minimum. The structure with the adsorbate is the lowest found in which it stays whole, from poses that learned potentials proposed. Its Si is bonded to 1 O of the surface; 2 of its H are each bonded to 1 Zr of the surface.", "methods": {"RPA": "Exact exchange and the RPA's correlation on PBEsol's orbitals, with PAW, cutoffs of 570 eV for the orbitals and 200 eV for the response, and the DFT code's own corrections for that cutoff and for the mesh. It takes the whole slab, without spin, in a cell 22 Å high, with the Γ point, and the free adsorbate in a box. rSE adds renormalised single excitations.", "the functionals": "Plane-wave PAW DFT, with a dipole correction and Gaussian smearing of 0.01 eV, extrapolated to none. r²SCAN+rVV10 relaxed the slabs at a cutoff of 570 eV with the Γ point. rev-vdW-DF2, RPBE-D3, HSE06-D3 and ωB97M-V are self-consistent single points on those structures, at 510 eV (570 for ωB97M-V). D3 is the dftd3 library's, with zero damping for RPBE and Becke–Johnson damping for HSE06. The free adsorbate is in a box, at Γ. The DFT code's cutoffs are the middle of a smooth edge, and its single points have its search for lower electronic states. The slab's runs have no spin, and that with the adsorbate was tested for a magnetic state."}, "known_errors": {"beyond DFT": "This sort of face and adsorbate is unchecked against measurements. Against 13 measured energies of small molecules on bare TiO₂, RPA+rSE erred by 0.23 eV (29%) on average, nearly all by binding too strongly, which missed our marks; RPA erred by 0.06 eV (8%) on average, which met our marks; r²SCAN+rVV10 erred by 0.14 eV (18%) in the same cases. rSE can overshoot in bonds to a metal with an empty d shell. In 76 adsorptions on covalent faces, mostly weak ones (with a median of 0.4 eV), correcting a cluster to CCSD(T) moved RPA+rSE by 0.03 eV (6%) on average, and the RPA alone lay 0.09 eV (17%) from the result. In tests of convergence alone, a finer mesh or a higher response cutoff moved the RPA by 0.01 eV (1%) on average.", "the functionals": "Against 25 measured energies of small molecules on bare MgO, TiO₂ and ZnO, r²SCAN+rVV10 passed our check. It missed them by 0.12 eV on average (20% of their mean), always binding too strongly, and changes between like cases by 0.08 eV (23%). The other methods' errors in the energies were 9% in rev-vdW-DF2, 17% in RPBE-D3, 24% in HSE06-D3 and 19% in ωB97M-V. None of those adsorbates had Si, so this case counts as unchecked. In 76 adsorptions of molecules on silicon and, less often, its oxide and nitride, mostly weak ones, the mean differences from our values corrected to CCSD(T) were 8% (0.05 eV) for r²SCAN+rVV10, 10% for rev-vdW-DF2, 12% for ωB97M-V, 15% for RPBE-D3 and 17% for HSE06-D3. In 70 random cases, two searches that were at least as thorough as this one differed by over 0.05 eV in five (by up to 1.2 eV, or about 50%), and in a sixth only one of them found a minimum with the molecule whole. So a lower structure is missed in a few per cent or more. In 25 cases, 1.3 to 2 times the area moved the energy by 0.02 eV on average (1%), and 0.19 at most. In 27 cases on nine crystalline faces, a slab half as thick again moved it by 0.01 eV on average (1%) and 0.08 at most, but on rutile TiO₂(110) the thickness moved it by up to 0.3 eV (12%)."}, "notes": ["In r²SCAN+rVV10 the search also met a lower product of a reaction, so the whole adsorbate is at best metastable."], "adsorption_energy_eV": {"RPA+rSE": -0.63, "RPA": -0.44, "r²SCAN+rVV10": -0.7, "rev-vdW-DF2": -0.44, "RPBE-D3": -0.3, "HSE06-D3": -0.88, "ωB97M-V": -0.71}, "agreement": "All the methods agree on the sign.", "parts_of_RPA+rSE_eV": {"without_correlation": 0.5, "RPA_correlation": -0.94, "single_excitations": -0.19}, "structure": {"about": "In Å, from the slab's nearest atom, with z along the outward normal.", "cell_ang": [[11.97, 0.0, 0.0], [-4.981, 11.115, 0.0], [0.0, 0.0, 26.0]], "adsorbate": ["Si 0.01 1.31 1.13", "H 1.38 1.84 0.52", "H -0.34 2.75 1.49", "H 0.39 0.68 2.41", "H -1.62 1.07 1.07"], "nearest_atoms_of_the_slab": ["O 0.00 0.00 0.00", "Zr -1.88 0.71 -0.93", "Zr 1.48 2.88 -1.36", "O 3.47 2.50 -0.64", "O -0.54 2.31 -1.17", "O -2.93 2.62 -0.51", "O 1.92 0.89 -1.98", "O -2.97 -1.19 -0.54", "O 0.34 4.67 -1.05", "Zr -1.70 4.14 -1.18", "Zr 3.97 0.45 -1.17", "O 2.77 -1.12 -0.48", "Zr 0.94 -1.06 -1.52", "O -3.63 0.78 -2.17", "O -0.85 -0.24 -2.45"]}, "run_times": ["the RPA on PBEsol's orbitals, in the DFT code (113 atoms): 67 s on one H200.", "the RPA on PBEsol's orbitals, in the DFT code (108 atoms): 62 s on one H100.", "the RPA on PBEsol's orbitals, for the free adsorbate, in the DFT code (5 atoms): 13 s on one H200."]}